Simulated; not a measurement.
{"formula": "CaLaMgAl2Si3O12(OH)", "space_group": "P2_1/m", "property": "electronic permittivity and Born charges", "method": {"name": "HSE06 perturbation theory, with the ions held, on the structure from r²SCAN", "program": "dft", "known_error": "In our tests of HSE06 on 19 crystals without moments, the electronic permittivity was typically 2% from the measured one, and at worst 35% too low, but no tested crystal was molecular or hydrogen-bonded."}, "notes": ["The indices and the reflectance, at normal incidence, hold well below the gap and above the vibrations, and the polarisability is by Clausius and Mossotti's relation. A single permittivity is a mean over directions, and the single index and the reflectance follow from the mean electronic permittivity. The principal indices are listed lowest first, and the birefringence is their spread.", "Tensors have x along a and y in the plane of a and b, and a Born tensor is that of the atom at its site's listed position, with a row for each direction of the field. An element's sites are numbered in the structure's order.", "The structure's stability wasn't tested in HSE06.", "The remaining notes are on the crystal's structure and ground state.", "The gap in r²SCAN is typically 20 to 30% too narrow, by our tests."], "values": {"electronic_permittivity": 2.99, "refractive_index": 1.73, "principal_refractive_indices": [1.723, 1.725, 1.743], "birefringence": 0.02, "reflectance_below_the_gap": 0.072, "electronic_polarisability_Å3_per_formula_unit": 22.2, "electronic_permittivity_tensor": [[2.97, 0, -0.02], [0, 2.98, 0], [-0.02, 0, 3.03]], "born_charges_e": [{"site": "Ca", "mean": 2.48, "tensor": [[2.58, 0, -0.27], [0, 2.39, 0], [-0.24, 0, 2.47]]}, {"site": "La", "mean": 4.05, "tensor": [[3.88, 0, 0.03], [0, 3.97, 0], [-0.13, 0, 4.3]]}, {"site": "Mg", "mean": 2.12, "tensor": [[1.96, 0, 0.12], [0, 2.2, 0], [0.08, 0, 2.21]]}, {"site": "Al1", "mean": 3.02, "tensor": [[3.24, -0.17, 0.11], [-0.14, 3.07, -0.05], [0.19, 0.1, 2.76]]}, {"site": "Al2", "mean": 3.0, "tensor": [[2.98, -0.09, 0.28], [-0.2, 3.08, -0.1], [0.09, -0.19, 2.94]]}, {"site": "H", "mean": 0.66, "tensor": [[0.5, 0, -0.27], [0, 0.38, 0], [-0.26, 0, 1.09]]}, {"site": "Si1", "mean": 3.29, "tensor": [[3.21, 0, 0.06], [0, 3.03, 0], [0.13, 0, 3.64]]}, {"site": "Si2", "mean": 3.17, "tensor": [[2.91, 0, -0.26], [0, 3.25, 0], [-0.12, 0, 3.35]]}, {"site": "Si3", "mean": 3.22, "tensor": [[3.34, 0, 0.07], [0, 3.06, 0], [0.31, 0, 3.28]]}, {"site": "O1", "mean": -1.93, "tensor": [[-1.65, 0, -0.07], [0, -1.99, 0], [0.01, 0, -2.13]]}, {"site": "O2", "mean": -1.68, "tensor": [[-1.82, 0, 0.13], [0, -1.58, 0], [0.08, 0, -1.65]]}, {"site": "O3", "mean": -2.02, "tensor": [[-1.91, 0, -0.31], [0, -1.32, 0], [-0.32, 0, -2.84]]}, {"site": "O4", "mean": -1.84, "tensor": [[-2.16, 0, 0.14], [0, -1.87, 0], [0.24, 0, -1.5]]}, {"site": "O5", "mean": -1.93, "tensor": [[-1.52, 0, 0.7], [0, -1.33, 0], [0.66, 0, -2.96]]}, {"site": "O6", "mean": -1.94, "tensor": [[-2.32, 0, 0.51], [0, -1.72, 0], [0.44, 0, -1.77]]}, {"site": "O7", "mean": -2.0, "tensor": [[-1.62, 0, -0.24], [0, -1.72, 0], [-0.22, 0, -2.66]]}, {"site": "O8", "mean": -1.93, "tensor": [[-1.89, -0.13, -0.17], [-0.18, -2.11, -0.17], [-0.23, -0.13, -1.79]]}, {"site": "O9", "mean": -1.91, "tensor": [[-2.02, -0.35, -0.02], [-0.36, -2.08, -0.05], [-0.01, -0.08, -1.64]]}, {"site": "O10", "mean": -1.99, "tensor": [[-1.89, 0.2, -0.17], [0.2, -2.26, 0.36], [-0.22, 0.32, -1.83]]}]}, "structure": {"cell": {"a": 8.921, "b": 5.667, "c": 10.113, "beta": 114.45}, "sites": [["Ca", "2e", 0.2368, 0.25, 0.348], ["La", "2e", 0.4071, 0.25, 0.0741], ["Mg", "2e", 0.2922, 0.25, 0.711], ["Al", "2a", 0, 0, 0], ["Al", "2c", 0, 0, 0.5], ["H", "2e", 0.0552, 0.25, 0.8183], ["Si", "2e", 0.6643, 0.25, 0.4612], ["Si", "2e", 0.6846, 0.25, 0.7821], ["Si", "2e", 0.8178, 0.25, 0.1815], ["O", "2e", 0.0465, 0.25, 0.6253], ["O", "2e", 0.079, 0.25, 0.9226], ["O", "2e", 0.4884, 0.25, 0.3259], ["O", "2e", 0.535, 0.25, 0.8295], ["O", "2e", 0.6233, 0.25, 0.6058], ["O", "2e", 0.9367, 0.25, 0.0926], ["O", "2e", 0.9565, 0.25, 0.3519], ["O", "4f", 0.2058, 0.5114, 0.1567], ["O", "4f", 0.2347, 0.5071, 0.5352], ["O", "4f", 0.3058, 0.5246, 0.8588]], "relaxed_in": "r²SCAN", "starting_structure": "a calculated one from the Materials Project"}, "ground_state": {"method": "r²SCAN", "program": "dft", "energy_above_hull_meV_per_atom": 0, "magnetic_order": "none"}, "run_times": {"this_property": ["HSE06 single point (44 atoms, 9 k-points): 28 s on 16 vCPUs (Intel Xeon).", "HSE06 DFPT permittivity and Born charges with their ground state (44 atoms, 9 k-points, further k-points of its own for the field's response): 3.1 min on 16 vCPUs (Intel Xeon).", "Together these used 57 vCPU-minutes."]}}